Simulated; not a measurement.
{"formula": "CaAgMnCl6", "space_group": "P-31c", "property": "magnetic ground state among collinear orders", "method": {"name": "r²SCAN+U (U = 1.7 eV on Mn)", "program": "dft", "known_error": "On oxides and halides with a U in our tests, it told rightly whether a magnet has a net moment or is an antiferromagnet in 158 of 184, missed measured ordered moments by 0.3 μB on average, and gave an order to 10 of 11 that really have none. Its competing phases and elements may have used any of our builds. Put on one zero, their energies agreed within 0.13 meV per atom in nine of ten, but about one magnetic run in fifty ended in another state."}, "notes": ["The moments are spins alone, and a site's is that within a sphere whose radius is about 0.4 of its atom's shortest bond.", "The polarisation is averaged over about 0.1 eV."], "caution": "Some of these results are doubtful; see the notes after them.", "values": {"magnetic_order": "ferromagnetic", "kind_of_order_is_decided_in_this_method": true, "net_moment_μB_per_formula_unit": 4.0, "magnetisation_T": 0.22, "site_moments_μB": {"Ag": -0.2, "Mn": 4.18, "Cl": -0.04}, "spin_polarisation_at_fermi_level_percent": 100, "whole_band_gap_of_the_insulating_spin_eV": 3.98, "list_of_orders": [{"order": "parallel spins", "energy_meV_per_magnetic_atom": 0}, {"order": "spins opposed in 2/3 of the Mn–Mn pairs at 6.56 Å and 2/3 at 6.93 Å", "energy_meV_per_magnetic_atom": 66}, {"order": "spins opposed in 2/3 of the Mn–Mn pairs at 6.56 Å and 1/3 at 6.93 Å", "energy_meV_per_magnetic_atom": 85}, {"order": "spins opposed in none of the Mn–Mn pairs at 6.56 Å and all at 6.93 Å", "energy_meV_per_magnetic_atom": 102}]}, "structure": {"cell": {"a": 6.565, "c": 11.606}, "sites": [["Ag", "2b", 0, 0, 0], ["Ca", "2c", "1/3", "2/3", 0.25], ["Mn", "2d", "2/3", "1/3", 0.25], ["Cl", "12i", 0.0325, 0.3561, 0.6274]], "relaxed_in": "r²SCAN+U (U = 1.7 eV on Mn)", "starting_structure": "a calculated one from the Alexandria database"}, "ground_state": {"method": "r²SCAN+U", "program": "dft", "energy_above_hull_meV_per_atom": 33}, "notes_on_the_results": {"notes": ["By their coarse meshes of k-points, the list's energies can be several meV off.", "This is the lowest state found from nine collinear starts. The list's distances and energies, per Mn, are from rougher runs with fewer k-points, on the structure relaxed from parallel spins. With the two compared states relaxed and with the full k-points, the best other state lies 22 meV per Mn higher.", "The best other state, which lay at +66 meV per Mn in the rougher runs, has relaxed into a structure that differs from the ground state's by a strain of up to 2.2% and shifts of up to 0.22 Å. A start with parallel spins that is relaxed from there reaches no clearly lower form.", "The Mn ions lie on a symmetry axis and, by a rough count from the net moment, may have their d level partly filled. Uniform strains that split it led to no clearly lower state, but no run started from a Jahn–Teller distortion that alternates from ion to ion. So r²SCAN+U could have missed a gap that needs such a distortion, or an order of the orbitals or charges.", "The electrons with a U may settle in several states, and this is the lowest that a search found in this cell.", "It is a half-metal, with its gap in the minority spin.", "The crystal comes out as a metal with its U, which suits insulators: a U favours moments, and an order of charges or orbitals that would open a gap can be missed."]}}